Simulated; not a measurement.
{"formula": "WCrNi14", "space_group": "P4/mmm", "property": "magnetic ground state among collinear orders", "method": {"name": "r²SCAN", "program": "dft", "known_error": "On metals of V to Ni other than oxides and halides in our tests, it told rightly whether a magnet has a net moment or is an antiferromagnet in 82 of 96, made strong magnets' net moments 14% too large on average, and gave moments to 13 of 22 that have no magnetic order. Its competing phases and elements may have used any of our builds. Put on one zero, their energies agreed within 0.13 meV per atom in nine of ten, but about one magnetic run in fifty ended in another state."}, "notes": ["The moments are spins alone, and a site's is that within a sphere whose radius is about 0.4 of its atom's shortest bond.", "A label such as Ni1 counts that element's sites, in the structure's order.", "The values with spin–orbit coupling rest on a further run, with no atom moved and the spins started along c. All the others leave it out.", "Moments that are too large can reverse the polarisation's sign, as they do in iron.", "r²SCAN puts the magnetic metals Cr, Fe and Co too low in energy beside many of their compounds, so one that has been made can seem unstable, most of all where that element is among its competing phases.", "In our tests r²SCAN made most magnetic metals' net moments too large, a few by over half. A weak moment can be several times too large, and even a large one may not be real."], "caution": "Some of these results are doubtful; see the notes after them.", "values": {"magnetic_order": "ferrimagnetic", "kind_of_order_is_decided_in_this_method": false, "net_moment_μB_per_formula_unit": 2.68, "magnetisation_T": 0.18, "site_moments_μB": {"W": -0.03, "Cr": -2.64, "Ni1": 0.93, "Ni2": 0.77, "Ni3": 0.72, "Ni5": 0.36}, "spin_polarisation_at_fermi_level_percent": -83, "with_spin_orbit": {"sizes_of_spin_moments_μB": {"Cr": 2.64, "Ni": {"from": 0.05, "to": 0.93}}, "net_spin_moment_μB_per_formula_unit": 2.79}, "without_it_on_the_same_k_points": {"sizes_of_spin_moments_μB": {"Cr": 2.64, "Ni": {"from": 0.05, "to": 0.93}}, "net_spin_moment_μB_per_formula_unit": 2.82}, "list_of_orders": [{"order": "the ground state's order (spins opposed in all of the Cr–Ni2 pairs at 3.50 Å and none of the Cr–Cr pairs at 4.99 Å)", "energy_meV_per_magnetic_atom": -9.6}, {"order": "spins opposed in half of the Cr–Ni2 pairs at 3.50 Å and none of the Cr–Cr pairs at 4.99 Å", "energy_meV_per_magnetic_atom": -6.8}, {"order": "parallel spins", "energy_meV_per_magnetic_atom": 0}]}, "structure": {"cell": {"a": 4.991, "c": 7.014}, "sites": [["W", "1a", 0, 0, 0], ["Cr", "1c", 0.5, 0.5, 0], ["Ni", "1b", 0, 0, 0.5], ["Ni", "1d", 0.5, 0.5, 0.5], ["Ni", "2e", 0, 0.5, 0.5], ["Ni", "2f", 0, 0.5, 0], ["Ni", "8r", 0.25, 0.25, 0.2543]], "relaxed_in": "r²SCAN", "starting_structure": "a calculated one from the Alexandria database"}, "ground_state": {"method": "r²SCAN", "program": "dft", "energy_above_hull_meV_per_atom": 36}, "notes_on_the_results": {"notes": ["By their coarse meshes of k-points, the list's energies can be several meV off.", "The polarisation is averaged over about 0.1 eV, and is negative since it favours the minority spin.", "The magnetic order is undecided, since the lowest states are too close to rank with confidence. One of them has a net moment of 5.0 μB per formula unit, and the values are for another. Spins are parallel out to 2.50 Å, and opposed in all of the Cr–Ni2 pairs at 3.51 Å and in none of the Ni1–Ni2 pairs at 3.53 Å. That leaves out the Ni atoms with smaller moments.", "This is the lowest state found from eight collinear starts. The list's distances and energies, per magnetic atom, are from rougher runs with fewer k-points, on the structure relaxed from parallel spins. With the two compared states relaxed and with the full k-points, this state lies 13.5 meV per magnetic atom below parallel spins. The list leaves out further states, from +2.8 up. The atoms that count as magnetic here are all of the Cr and 2/7 of the Ni."]}}